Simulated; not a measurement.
{"formula": "MoCrNi6", "space_group": "Fmmm", "property": "magnetic ground state among collinear orders", "method": {"name": "r²SCAN", "program": "dft", "known_error": "On metals of V to Ni other than oxides and halides in our tests, it told rightly whether a magnet has a net moment or is an antiferromagnet in 82 of 96, made strong magnets' net moments 14% too large on average, and gave moments to 13 of 22 that have no magnetic order. Its competing phases and elements may have used any of our builds. Put on one zero, their energies agreed within 0.13 meV per atom in nine of ten, but about one magnetic run in fifty ended in another state."}, "notes": ["The moments are spins alone, and a site's is that within a sphere whose radius is about 0.4 of its atom's shortest bond.", "A label such as Ni1 counts that element's sites, in the structure's order.", "r²SCAN puts the magnetic metals Cr, Fe and Co too low in energy beside many of their compounds, so one that has been made can seem unstable, most of all where that element is among its competing phases.", "Plain r²SCAN's moments in the antiferromagnetic metals that we tested were about right where the measured ones are large, but 1 to 2 μB too high where those are about 2 μB or less. Plain r²SCAN also gives moments, small or large, to many metals that have no magnetic order."], "caution": "Some of these results are doubtful; see the notes after them.", "values": {"magnetic_order": "antiferromagnetic", "kind_of_order_is_decided_in_this_method": true, "net_moment_μB_per_formula_unit": 0.0, "site_moments_μB": {"Mo": [0.29, -0.29], "Cr": [2.33, -2.33], "Ni1": [0.4, -0.4]}, "list_of_orders": [{"order": "the ground state's order (spins opposed in all of the Cr–Cr pairs at 4.38 Å, none at 5.60 Å and all at 6.16 Å)", "energy_meV_per_magnetic_atom": -14.8}, {"order": "spins opposed in half of the Cr–Cr pairs at 4.38 Å, none at 5.60 Å and half at 6.16 Å", "energy_meV_per_magnetic_atom": -10.7}, {"order": "parallel spins", "energy_meV_per_magnetic_atom": 0}, {"order": "spins opposed in none of the Cr–Cr pairs at 4.38 Å, all at 5.60 Å and all at 6.16 Å", "energy_meV_per_magnetic_atom": 7.1}]}, "structure": {"cell": {"a": 5.039, "b": 7.164, "c": 10.023}, "sites": [["Mo", "4a", 0, 0, 0], ["Cr", "4b", 0, 0, 0.5], ["Ni", "8i", 0, 0, 0.2501], ["Ni", "16j", 0.25, 0.25, 0.1287]], "relaxed_in": "r²SCAN", "starting_structure": "a calculated one from the Alexandria database"}, "ground_state": {"method": "r²SCAN", "program": "dft", "energy_above_hull_meV_per_atom": 70}, "notes_on_the_results": {"notes": ["By their coarse meshes of k-points, the list's energies can be several meV off.", "Spins are opposed in all of the Cr–Cr pairs at 4.38 Å and in none at 5.04 Å. The spins form alternating (010) layers, 3.6 Å apart.", "This is the lowest state found from ten collinear starts. The list's distances and energies, per Cr, are from rougher runs with fewer k-points, on the structure relaxed from parallel spins. With the two compared states relaxed and with the full k-points, this state lies 17.3 meV per Cr below parallel spins. The list leaves out further states, from +22 up."]}}